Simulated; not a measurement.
{"formula": "Sc6InAl", "space_group": "P4/mmm", "property": "a calculation that gave no result", "of": {"calculation": "magnetocrystalline anisotropy", "settings": {"functional": "r2SCAN", "self-consistent": false}}, "method": {"name": "magnetocrystalline anisotropy, for the crystal as relaxed in r²SCAN", "program": "dft"}, "notes": ["The remaining notes are on the crystal's structure and ground state.", "r²SCAN can give a metal moments that are too large, or that the real one lacks, and can choose the wrong order."], "structure": {"cell": {"a": 4.484, "c": 8.966}, "sites": [["Sc", "1a", 0, 0, 0], ["Sc", "1b", 0, 0, 0.5], ["Sc", "4i", 0, 0.5, 0.255], ["In", "1c", 0.5, 0.5, 0], ["Al", "1d", 0.5, 0.5, 0.5]], "relaxed_in": "r²SCAN", "starting_structure": "a calculated one from the Alexandria database"}, "ground_state": {"method": "r²SCAN", "program": "dft", "energy_above_hull_meV_per_atom": 27, "magnetic_order": "ferromagnetic"}, "notes_on_the_results": {"notes": ["The anisotropy is not settled, since the spins' response to spin–orbit coupling could not be solved."]}, "run_times": {"this_calculation": ["r²SCAN single point with force-theorem magnetic anisotropy, stopped by an error (8 atoms, 216 k-points, spin-polarised): 20 s on 16 vCPUs (AMD EPYC)."]}}